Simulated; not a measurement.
{"subject": "Segregation of O to the coincidence interface of Ir(111) with Al-terminated α-Al2O3(0001)", "series": ["Guests at the coincidence interface of Ir(111) with Al-terminated α-Al2O3(0001), in which the guest changes", "O at the interfaces of Ir (fcc), in which the other material or the faces that meet changes"], "method": "Plane-wave PAW r²SCAN, at a cutoff of 570 eV, with no spin–orbit coupling, zero-point energy or entropy. The periodic cell has 152 sites and one guest for every 0.77 nm² of the interface, 9.4 Å from its images. Its size is fixed, and its second interface, whose atoms are held, is 13.1 Å away across the Ir. The learned potential PET-MAD proposed forms at the interface from 47 starts. r²SCAN relaxed 6 of those forms, mostly the likeliest to be lowest. The perfect crystal, in a cell of 108 sites, was searched likewise. The starts had the guest both on sites and in holes, and an atom that it replaces goes to the perfect crystal. A guest beside a vacancy wasn't tried, and a large one may lie lower there. Nor was it tried on the sites of the Al2O3 or inside that, where it may lie lower. Relaxations ran to 0.015 eV/Å, looser than the program's default, on 6 k-points with a Gaussian smearing of 0.25 eV. Each energy is a single point on 36 k-points, at a smearing of 0.15 eV, with a search for lower electronic states, extrapolated to no smearing. In those the program solves a few k-points and interpolates to the rest, which isn't its default, and the search's trials take a coarser mesh. The other cells' meshes are about as dense. The other methods are such single points on r²SCAN's lowest structures, scaled to their own volume of Ir: PBEsol (510 eV, lengths × 0.9959) and RPBE (510 eV, lengths × 1.011). Neighbours are an element's atoms up to 1.25 times as far as its nearest. A segregation energy is a form's energy less that of the guest's lowest form in the perfect crystal, so a negative one means that the interface binds it. Whether the guest would dissolve or precipitate isn't tested.", "known_errors": "In our tests on 6 cases at interfaces, twice the area moved the lowest segregation energy by 0.04 eV on average (8% of the mean size, and at most 0.11 eV), and the change in the work of separation by 0.07 eV on average (8% of the mean size, and at most 0.18 eV). Harder searches on other potentials found a form over 0.05 eV lower, in the bulk or at the interface, in none of 20 random cases, and on the faces in 4 of 20. None of those tests had a compound wire or SiO2. ", "lab_check": "Too few measurements could be compared to pass or fail our segregation energies at interfaces. Against the only one, a loosely measured enthalpy at Al's interface with Al₂O₃, r²SCAN bound the guest too weakly, by 57% of the measured size.", "clean_interface": {"method": "r²SCAN", "surface_cells_of_wire_and_partner": [3, 1], "angle_between_their_shortest_lattice_vectors_deg": 30.0, "wire_strain_percent": 0, "partner_principal_strains_percent": [-1.1, -1.1], "wire_thickness_A": 13.1, "partner_thickness_A": 9.6, "wire_atoms_in_a_full_layer": 12, "wire_atoms_added_at_the_interface": 0, "wires_outer_layers": [{"atoms": 12, "spacing_from_the_partners_first_layer_A": 2.04}], "pairs_across_the_interface": {"Ir-Al": {"shortest_A": 2.61, "within_3.14_A": {"pairs_per_nm2": 15.6, "mean_A": 2.61}}, "Ir-O": {"shortest_A": 2.55}}, "work_of_separation_J_m2": 1.23, "work_of_parting_one_layer_within_the_wire_J_m2": 4.98, "found_by": "learned potentials' searches over translations and the number of the wire's atoms, with the lowest forms relaxed in r²SCAN. The orientation and termination were chosen, and the interface was kept sharp.", "works_between_the_materials": "They're of this form in a slab with the oxide's far face bare, since a second interface raises them."}, "in_the_perfect_crystal": [{"form": "in place of Ir", "r²SCAN": {"site_without_the_guest": {"neighbours": "12 Ir at a mean 2.72 Å", "Voronoi_volume_A3": 14.2}, "guest_off_that_site_A": 1.2, "guest_to_neighbours_A": {"Ir": [1.98, 1.98, 1.98]}, "guest_Voronoi_volume_A3": 13.6, "largest_move_of_the_host_A": 0.14, "guest_Bader_charge_e": -0.85}}, {"form": "interstitial", "r²SCAN": {"nearest_site_of_the_clean_cell_A": 1.66, "guest_to_neighbours_A": {"Ir": [1.94, 1.94, 1.94, 1.94]}, "guest_Voronoi_volume_A3": 10.7, "largest_move_of_the_host_A": 0.28, "guest_Bader_charge_e": -0.95, "above_the_lowest_eV": 0.3}}], "at_the_interface": [{"form": "interstitial, 0.2 Å from the plane", "such_places_per_nm2": 15.62, "r²SCAN": {"nearest_site_of_the_clean_cell_A": 1.72, "guest_to_neighbours_A": {"Al": [1.94], "Ir": [1.98, 1.99, 2.0], "O": [2.47, 2.5, 2.51]}, "guest_Voronoi_volume_A3": 10.2, "largest_move_of_the_host_A": 0.29, "guest_Bader_charge_e": -1.06, "segregation_energy_eV": -1.75}}, {"form": "in place of Ir, 0.5 Å from the plane (the roomiest site)", "such_places_per_nm2": 15.62, "r²SCAN": {"site_without_the_guest": {"neighbours": "1 O at a mean 2.55 Å, 1 Al at a mean 2.61 Å and 9 Ir at a mean 2.72 Å", "Voronoi_volume_A3": 14.5}, "guest_off_that_site_A": 1.31, "guest_to_neighbours_A": {"Al": [1.84], "Ir": [1.96, 1.96], "O": [2.52, 2.7, 2.8]}, "guest_Voronoi_volume_A3": 13.4, "largest_move_of_the_host_A": 0.2, "guest_Bader_charge_e": -1.08, "segregation_energy_eV": -1.68}}, {"form": "interstitial, 0.2 Å from the plane", "such_places_per_nm2": 5.21, "r²SCAN": {"nearest_site_of_the_clean_cell_A": 1.25, "guest_to_neighbours_A": {"Al": [1.78], "Ir": [1.98, 1.98, 1.98]}, "guest_Voronoi_volume_A3": 10.2, "largest_move_of_the_host_A": 0.54, "guest_Bader_charge_e": -1.12, "segregation_energy_eV": -1.46}}, {"form": "interstitial, on the plane", "such_places_per_nm2": 5.21, "r²SCAN": {"nearest_site_of_the_clean_cell_A": 1.8, "guest_to_neighbours_A": {"Ir": [1.97, 1.97, 1.97], "O": [2.45, 2.45, 2.45], "Al": [2.64, 2.92, 2.92, 2.92]}, "guest_Voronoi_volume_A3": 10.5, "largest_move_of_the_host_A": 0.24, "guest_Bader_charge_e": -0.83, "segregation_energy_eV": -1.29}}, {"form": "interstitial, on the plane", "such_places_per_nm2": 5.21, "r²SCAN": {"nearest_site_of_the_clean_cell_A": 1.77, "guest_to_neighbours_A": {"Ir": [1.96, 1.96, 1.96], "O": [2.42, 2.42, 2.43]}, "guest_Voronoi_volume_A3": 10.5, "largest_move_of_the_host_A": 0.24, "guest_Bader_charge_e": -0.8, "segregation_energy_eV": -1.13}}, {"form": "interstitial, 2.5 Å from the plane", "such_places_per_nm2": 15.62, "r²SCAN": {"nearest_site_of_the_clean_cell_A": 1.48, "guest_to_neighbours_A": {"Ir": [1.93, 1.96, 1.96, 1.97]}, "guest_Voronoi_volume_A3": 10.7, "largest_move_of_the_host_A": 0.44, "guest_Bader_charge_e": -0.94, "segregation_energy_eV": -0.63}}], "lowest_form": {"segregation_energy_eV": {"r²SCAN": -1.75, "PBEsol": -1.86, "RPBE": -1.69}, "agreement": "The methods agree on the sign. In r²SCAN, PBEsol and RPBE the interface binds the guest. They span 0.17 eV, or 9% of the largest."}, "cohesion": {"method": "The cell is parted between its two materials by 13 Å of vacuum, with a dipole correction, and relaxed. The change in the work of separation is the guest's energy on the faces less that in its lowest form at the interface (Rice and Wang's measure), so a positive one strengthens it and a negative one embrittles it. This is ideal brittle parting, with no plasticity, and it matters only as far as the guest gathers there. r²SCAN relaxed 3 of the potential's forms on the faces. The two materials stay joined at the cell's second interface.", "lab_check": "This sort missed its lab check, of the sign of a guest's effect on adhesion. With the guest in the lowest form that counted on either face, r²SCAN (in some cases r²SCAN+rVV10) had the right sign in 12 of 13 cases where it lowers a measured adhesion, and in 6 of 11 where it raises one (3 of 11 before we found values on oxides' faces unsound, and stopped counting them). With the guest kept on the wire's face those were 9 of 13 and 9 of 11. Most of the measurements are loose, and a bare face can be far more reactive than a real one.", "with_the_guest_on_the_face_of_the_wire": {"form": "added, 1.3 Å beyond the outermost plane of the face of Ir", "r²SCAN": {"guest_to_neighbours_A": {"Ir": [2.04, 2.04, 2.04]}, "largest_move_of_the_host_A": 0.08, "guest_Bader_charge_e": -0.82, "change_in_work_function_eV": 0.09, "segregation_energy_eV": -3.75}, "change_in_work_of_separation_eV_per_guest": {"r²SCAN": -2.0, "PBEsol": -2.21, "RPBE": -2.02}, "at_this_coverage": {"r²SCAN": {"J_m2": -0.42, "percent_of_the_clean_work": -33.9}}, "agreement": "The methods agree on the sign. In r²SCAN, PBEsol and RPBE it lowers the work of separation of the interface. They span 0.21 eV, or 10% of the largest."}, "with_the_guest_on_the_face_of_the_other_material": {"form": "added, 1.3 Å beyond the outermost plane of the face of Al2O3", "r²SCAN": {"guest_to_neighbours_A": {"O": [1.53], "Al": [1.77]}, "largest_move_of_the_host_A": 0.36, "guest_Bader_charge_e": -0.71, "change_in_work_function_eV": 0.22, "segregation_energy_eV": -0.99}, "change_in_work_of_separation_eV_per_guest": {"r²SCAN": 0.76, "PBEsol": 0.6, "RPBE": 0.55}, "at_this_coverage": {"r²SCAN": {"J_m2": 0.16, "percent_of_the_clean_work": 12.9}}, "agreement": "The methods agree on the sign. In r²SCAN, PBEsol and RPBE it raises the work of this parting, which isn't the easiest. They span 0.21 eV, or 28% of the largest."}}, "structure": {"about": "The lowest form at the interface, relaxed in r²SCAN, in Å, from the guest outwards. The interface is normal to z.", "cell": [[8.156, 4.709, 0.0], [-8.156, 4.709, 0.0], [0.0, 0.0, 22.631]], "atoms": "O 0.00 0.00 0.00; Al 0.01 1.44 1.29; Ir -1.55 0.84 -0.89; Ir 1.57 0.84 -0.89; Ir 0.01 -1.78 -0.92; O 1.44 0.70 1.88; O -1.46 0.78 1.87; O 0.06 -1.54 1.98; Al -1.36 -0.79 2.72; Ir 0.01 3.15 -0.79; Ir -2.69 -1.62 -0.85; Ir 2.70 -1.61 -0.84; Al 0.02 -3.09 1.28; Al 1.37 -0.79 2.99; Ir 0.01 1.55 -3.02; Ir -1.35 -0.80 -3.08; Ir 1.37 -0.80 -3.07; O 2.63 -1.59 1.75; O -2.63 -1.65 1.76; O 0.04 3.16 1.67; O -0.09 -0.07 3.98; Al 2.75 1.57 2.69; Ir -2.70 3.12 -0.83; Ir 2.71 3.12 -0.84; Ir -4.10 0.78 -0.85; Ir 4.12 0.78 -0.86; Al -2.72 1.56 2.94; Al -4.05 -0.80 1.26; Al 4.07 -0.78 1.26; Ir -2.72 1.55 -3.08; Ir 2.74 1.55 -3.08; Ir 0.01 -3.18 -3.05; O -2.67 3.06 1.73; O 2.65 3.12 1.75; O -4.04 0.86 1.75; O 4.13 0.86 1.78; O -2.63 -0.06 3.94; O -1.39 -2.27 3.96; O 1.47 2.32 3.92; O 2.74 0.10 3.95; O -1.35 2.47 3.90; O 1.49 -2.43 3.94; Al -1.34 3.90 2.61; Al 0.01 1.57 4.76; Al 1.38 3.91 2.89; Ir -1.34 3.90 -3.04; Ir -4.06 -0.81 -3.02; Ir 1.36 3.90 -3.04; Ir 4.08 -0.81 -3.02; Ir 0.01 -0.02 -5.24; Al -1.35 -0.79 5.27; Al 0.01 -3.15 4.75; Ir -1.35 2.34 -5.24; Ir 1.37 2.34 -5.24; Ir -2.72 -0.01 -5.25; Ir -1.35 -2.38 -5.24; Ir 1.37 -2.38 -5.24; Ir 2.74 -0.01 -5.25; O -0.07 4.64 3.86; O 4.00 2.28 3.91; Al 2.73 1.55 5.25; O -4.15 2.29 3.90; Al -5.43 1.56 2.65; O 1.28 0.83 6.11; O -1.26 0.84 6.11; Al -4.08 -0.80 4.76; Al 4.10 -0.80 4.76; O 0.02 -1.70 6.11; Al 5.46 1.55 2.92; Ir -5.43 1.55 -3.06; Ir 5.45 1.55 -3.07; Al -1.35 3.91 5.22; O -5.43 0.09 3.89; O 5.56 -0.07 3.89; O 0.01 3.02 6.09; Ir -6.75 0.73 -0.85; Ir 6.76 0.74 -0.85; O 2.83 -1.52 6.10; O -2.81 -1.53 6.11; O 6.73 0.76 1.71; O -6.74 0.69 1.73; Ir 0.01 4.67 -5.26; Ir -4.06 -2.37 -5.25; Ir -4.08 2.34 -5.25; Al 1.37 -0.80 7.07; O -1.25 -3.89 6.09; O 1.27 -3.90 6.09; O -4.07 0.67 6.10; O 4.10 0.67 6.10; Al 0.01 1.56 7.33; Ir -5.43 -0.02 -5.23; Ir 5.45 -0.02 -5.23; Ir -1.35 0.76 -7.47; Ir 1.37 0.77 -7.47; Ir 0.01 -1.59 -7.47; Al -5.43 1.56 5.24; Al -2.71 1.56 7.06; Al 0.01 -3.15 7.33; Ir 0.01 3.11 -7.47; Ir -2.70 -1.58 -7.48; Ir 2.72 -1.59 -7.48; Al 1.37 3.91 7.06; O 0.10 0.00 8.23; O -5.33 -1.52 6.10; O 5.35 -1.53 6.09; Al -4.07 -0.80 7.33; Al 4.09 -0.80 7.33; Ir -2.71 3.12 -7.47; Ir -4.07 0.76 -7.47; Ir 2.73 3.12 -7.47; Ir 4.08 0.76 -7.47; O 1.32 -2.30 8.23; O -1.39 2.26 8.23; O 2.69 -0.10 8.23; O 1.32 2.41 8.23; O -2.76 0.06 8.23; O -1.39 -2.45 8.23; Al -1.35 -0.80 8.75; Al 5.45 1.56 7.06; Al 2.73 1.56 8.75; O -3.98 2.35 8.23; O -3.98 -2.36 8.23; Al -1.35 3.91 8.75; Ir 0.01 1.55 -9.65; Ir 1.37 -0.80 -9.64; Ir -1.35 -0.80 -9.68; O 5.39 0.06 8.23; O -5.46 -0.10 8.23; Ir -6.79 0.77 -7.47; Ir 6.81 0.77 -7.47; Ir -2.71 1.55 -9.64; Ir 0.01 -3.16 -9.65; Ir 2.73 1.55 -9.68; Al -5.43 1.56 8.75; Ir 1.37 3.91 -9.64; Ir -4.07 -0.80 -9.65; Ir 4.09 -0.80 -9.65; Ir -1.35 3.91 -9.68; Ir 0.07 0.02 10.78; Ir -1.35 2.28 10.78; Ir 1.32 -2.33 10.78; Ir 1.32 2.37 10.78; Ir 2.73 -0.08 10.78; Ir -2.76 0.02 10.78; Ir -1.35 -2.43 10.78; Ir 5.45 1.55 -9.64; Ir -5.43 1.55 -9.68; O -8.05 0.00 8.23; Ir -4.01 -2.34 10.78; Ir -4.01 2.37 10.78; Ir 5.39 0.02 10.78; Ir -5.43 -0.08 10.78; Ir -8.09 0.02 10.78"}, "run_times": ["relaxations with the learned potential PET-MAD, which propose the guest's sites, 3 runs (108 to 152 atoms): 132 to 272 s each on 16 vCPUs (AMD EPYC, Intel Xeon).", "r²SCAN relaxation, 12 runs (108 to 153 atoms): 135 to 686 s each on 8 vCPUs (AMD EPYC, Intel Xeon).", "r²SCAN single point, with a search for lower electronic states, in the DFT code, 2 runs (108 to 152 atoms): 302 to 825 s each on 16 vCPUs (AMD EPYC, Intel Xeon).", "r²SCAN single point, with a search for lower electronic states, in the DFT code, 10 runs (108 to 153 atoms): 45 to 72 s each on one H200.", "r²SCAN single point, with a search for lower electronic states, in the DFT code (109 atoms): 46 s on one H100.", "PBEsol stresses of the perfect crystal, for its lattice, in the DFT code (1 atoms): 5 s on 16 vCPUs (AMD EPYC).", "PBEsol single point, with a search for lower electronic states, in the DFT code, 6 runs (108 to 153 atoms): 22 to 34 s each on one H200.", "RPBE stresses of the perfect crystal, for its lattice, in the DFT code (1 atoms): 5 s on 16 vCPUs (AMD EPYC).", "RPBE single point, with a search for lower electronic states, in the DFT code, 5 runs (108 to 153 atoms): 24 to 35 s each on one H200.", "RPBE single point, with a search for lower electronic states, in the DFT code (108 atoms): 30 s on one H100.", "PBEsol single point, with a search for lower electronic states, in the DFT code (152 atoms): 595 s on 16 vCPUs (AMD EPYC).", "RPBE single point, with a search for lower electronic states, in the DFT code (152 atoms): 529 s on 16 vCPUs (AMD EPYC).", "r²SCAN relaxation, 4 runs (152 to 153 atoms): 360 to 858 s each on 16 vCPUs (AMD EPYC, Intel Xeon).", "r²SCAN relaxation (152 atoms): 21 s on one H200."]}